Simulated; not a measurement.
{"formula": "LaAs2", "space_group": "P2_1/c", "property": "point defect", "of": {"defect": "N on As's site", "site": ["As", "4e", 0.4649, 0.15, 0.6704]}, "method": {"name": "HSE06 supercell at one k-point, with the atoms held where r²SCAN+rVV10 left them after a search in PBEsol, and corrected for its size", "program": "VASP 6.6.1, with our DFT code for the band gap and the permittivities, and pydefect 0.10.1 for the correction"}, "notes": ["Charges from +2 to −2 were calculated, in a supercell of 48 atoms whose images lie 11.0 Å apart. There, at one mean-value k-point, away from Γ, VASP relaxed 16 defect structures with PBEsol, and then, with r²SCAN+rVV10, the best at each charge that the defect held. A relaxation stops, often at its first step in the second functional, once it is predicted to gain under 4 meV more in the first or 8 meV in the second, and that gain is counted. One that runs out of steps may have up to 50 meV left. The size correction (after Kumagai and Oba) uses a static permittivity of 19 to 27 by axis. Of two sites it is on the one that is lowest at a charge of 0, by 0.19 eV in PBEsol. Its other charges were started only there, and on another site its levels may differ.", "An electron that might trap itself beside it wasn't sought. Only the nearest neighbours are listed, so longer bonds may be left out."], "caution": "Some of these results are doubtful; see the notes after them.", "values": {"host_band_gap_eV": 0.4, "stable_charges": [0], "transition_levels": []}, "structure": {"cell": {"a": 4.24, "b": 6.935, "c": 10.683, "beta": 106.6}, "sites": [["La", "4e", 0.0877, 0.1847, 0.361], ["As", "4e", 0.284, 0.6228, 0.4506], ["As", "4e", 0.4649, 0.15, 0.6704]], "relaxed_in": "r²SCAN+rVV10", "starting_structure": "a calculated one from the Materials Project"}, "ground_state": {"method": "r²SCAN+rVV10", "program": "our DFT code", "energy_above_hull_meV_per_atom": 0, "magnetic_order": "none"}, "notes_on_the_results": {"notes": ["VASP then ran HSE06 on two of the defect's structures and on the perfect cell, with the atoms held. Those are the states that were stable in r²SCAN or might become so, and the hybrid hasn't tested any other charge. The valence-band top is the perfect cell's highest level, moved by r²SCAN's step from its k-point to the true top, and the gap of 0.4 eV is HSE06's by our DFT code.", "The defect is neutral at every Fermi level, with no level found in the gap. No positive state was found to be stable in the gap. No negative state was found to be stable in the gap (though the crossing (0/−2) lies only 0.18 eV inside the conduction band).", "Counting from the valence-band top, the study from r²SCAN+rVV10's energies, in the same gap, has no level in the gap.", "At a charge of 0, it has 1 As at 1.90 Å, where As had 1 As at 2.46 Å, and lies 0.7 Å off the site.", "Much of the conduction-band bottom lies on La, whose 4f levels r²SCAN+rVV10 misplaces, so the defect's levels are less sure than usual.", "The remaining notes are on the crystal's structure and ground state.", "In r²SCAN+rVV10, a gap as narrow as this crystal's is often half the real one, or less."], "on_the_method": {"known_error": "This sort of defect wasn't checked systematically, but donors' levels deeper than 0.1 eV were 0.3 eV from measured ones on average, and anion vacancies' 0.5 eV."}}, "run_times": {"this_property": ["Our DFT code, r²SCAN single point, 2 runs (12 atoms): 11 s (36 k-points) and 24 s (126 k-points) on 4 vCPUs (AMD EPYC).", "Our DFT code, r²SCAN single point with band energies, 2 runs (12 atoms, 72 k-points): 12 s (bands at 47 k-points) and 20 s (bands at 157 k-points) on 16 vCPUs (AMD EPYC).", "Our DFT code, r²SCAN single point with band energies (12 atoms, 72 k-points, bands at 10 k-points): 15 s on 4 vCPUs (AMD EPYC).", "Our DFT code, HSE06 single point with band energies (12 atoms, 48 k-points, bands at 7 k-points): 5.4 min on 16 vCPUs (Intel Xeon).", "Our DFT code, r²SCAN single point with band energies (12 atoms, 72 k-points, bands at 4 k-points): 26 s on 4 vCPUs (Intel Xeon).", "Our DFT code, r²SCAN DFPT Γ-point phonons, permittivity and Born charges with their ground state (12 atoms, 72 k-points, further k-points of its own for the field's response): 2.4 min on 16 vCPUs (Intel Xeon).", "pydefect, finite-size charge corrections, 14 runs: 2 to 3 s each on 4 vCPUs (AMD EPYC), summing to 29 s.", "Its runs, timed or not, include those on the perfect crystal, and the semilocal search for the defect's structures."]}}